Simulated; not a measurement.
{"formula": "HfMnP", "space_group": "Pnma", "property": "magnetocrystalline anisotropy and orbital moments", "method": {"name": "r²SCAN with spin–orbit coupling, in the projected form, by second variation, summed by tetrahedra, without the spins' canting", "program": "dft", "known_error": "On 20 ferromagnetic metals in our tests, given their measured structures and orders, it had the measured easy direction for 16 and the anisotropy constant within a factor of two for 10, but another order can reverse its sign. r²SCAN has no unique form for spins that can tilt. On 60 random magnets with small cells, in the DFT code but with smearing, older PAW data and coarser k-meshes, the spin–orbit part in its multicollinear form, which we trust less, differed from the projected form's by a median of 21%, and had the other sign for 6."}, "notes": ["The anisotropy field is 2K/M, the magnetic hardness is √(K/μ₀M²), and the bound on the energy product is for a coercivity as large as that field.", "With so heavy an element, second variation can be a third off a self-consistent result.", "The anisotropy is for 0 K, and includes the dipolar energy. We haven't tested the orbital moments against measurements.", "The remaining notes are on the crystal's structure and ground state.", "r²SCAN can give a metal moments that are too large, or that the real one lacks, and can choose the wrong order."], "caution": "The crystal's structure or ground state is in some doubt; see the notes after the results.", "values": {"anisotropy_constant_MJ_per_m3": 0.32, "anisotropy_energy_meV_per_magnetic_atom": 0.085, "easy_axis": "a", "hard_axis": "b", "direction_is_clear_of_the_k_point_error": true, "anisotropy_field_T": 1.4, "magnetic_hardness_parameter": 1.13, "bound_on_the_energy_product_kJ_per_m3": 63, "spin_magnetisation_T": 0.56, "orbital_moments_μB": {"spins along a": {"Hf": -0.036, "Mn": 0.058}, "spins along c": {"Hf": -0.027, "Mn": 0.049}}}, "measured": ["Measured on HfMnP (phase not stated): magnetic anisotropy constant 2 MJ/m³ (single crystal, approximate effective K1 from anisotropy field; orthorhombic).", "Measured: saturation moment per atom 0.6667 μB (orthorhombic TiNiSi-type, 2 K, magnetometry)."], "structure": {"cell": {"a": 6.377, "b": 3.584, "c": 7.513}, "sites": [["Hf", "4c", 0.0349, 0.25, 0.1748], ["Mn", "4c", 0.135, 0.25, 0.56], ["P", "4c", 0.2633, 0.25, 0.8703]], "relaxed_in": "r²SCAN", "starting_structure": "a calculated one from the Materials Project"}, "ground_state": {"method": "r²SCAN", "program": "dft", "energy_above_hull_meV_per_atom": 0, "magnetic_order": "ferromagnetic"}, "notes_on_the_results": {"notes": ["Spin–orbit coupling is added to the collinear state by second variation. In r²SCAN the spin moments within atomic spheres are Hf −0.16, Mn 2.36, P −0.03 μB.", "The easiest direction is a. Spins along c cost 0.085 meV per magnetic atom more, and along b, the hardest, 0.148. The barrier between the first two is K = 0.317 MJ/m³, to within about 0.094 from the k-points and how they are summed.", "In meV per magnetic atom, the energy along c less that along a is made of +0.079 from spin–orbit coupling in second variation with smearing, −0.004 from removing the smearing and +0.009 from the dipolar fields between the atoms (without a sample's shape). Half the change in each element's spin–orbit energy is Hf −0.033, Mn +0.106, P −0.007. That splits what two elements cause together equally between them, and would add up to the first part if second order were exact.", "Orbital moments are means over a site's atoms, projected on orthogonalised (Löwdin) atomic orbitals, in second variation, and positive where parallel to the atom's spin.", "The dipolar part is summed over the spin density of the run without spin–orbit coupling. It leaves out each atom's field on itself, taking an atom to be all the points that lie nearest to it. With touching spheres as the atoms, it would be +0.008 meV per magnetic atom, in place of +0.009.", "In its projected form, r²SCAN sees the spin density only along the direction that is being tested, so a tilt of the spins away from that direction has no exchange field. Symmetry lets the spins cant when they lie along some of these directions. The projected form leaves out the energy of that canting, which can exceed the whole anisotropy, and reverse its sign.", "The finest k-mesh has 1,728 points. The directions' energies are summed on it by tetrahedra, which have no smearing but converge more slowly with the k-mesh. The density, the spin and orbital moments and the elements' shares have a Gaussian smearing of 0.1 eV. The PAW data and the cutoff, of 528 eV, are the defaults of the DFT code.", "The remaining notes are on the crystal's structure and ground state.", "Learned potentials relaxed some other structures of this formula and put them higher, and DFT didn't calculate them, so one may still be lower."]}, "run_times": {"this_property": ["r²SCAN single point (12 atoms, 216 k-points, spin-polarised): 71 s on 8 vCPUs (Intel Xeon).", "NumPy and SciPy, dipolar sum over the spin density: 10 s on 8 vCPUs (Intel Xeon).", "r²SCAN single point with force-theorem magnetic anisotropy, continued from the converged state (12 atoms, 216 k-points, 1,728-point k-mesh for the non-self-consistent bands, spin-polarised): 10 min on 8 vCPUs (Intel Xeon).", "Together these used 91 vCPU-minutes."]}}